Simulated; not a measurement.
{"formula": "Ca2MgWN4", "space_group": "Pmn2_1", "property": "infrared spectrum", "method": {"name": "r²SCAN, from the harmonic vibrations at Γ and the Born charges", "program": "dft", "known_error": "In our tests of r²SCAN on 200 measured infrared and Raman lines of 41 crystals, half of the frequencies were within 1.6% and nine in ten within 7%, soft ones worst, but no intensity was compared with a measurement."}, "notes": ["By symmetry, the optical modes are 10A2, seen in Raman spectra alone; and 13A1 + 9B1 + 13B2, seen in both Raman and infrared spectra.", "Only a few kinds of bond are examined in naming a mode's motion, so it may also stretch others.", "The lines are at their harmonic, transverse frequencies. Stability away from Γ wasn't calculated. Intensities are areas, averaged over directions and for a mole of the formula as it's written. A relative one has the largest as 100, and is null where symmetry forbids the line. Brackets give the direction of the field that is absorbed. Only the main shares of the kinetic energy are given.", "The values leave out spin–orbit coupling.", "The remaining notes are on the crystal's structure and ground state.", "The gap in r²SCAN is typically 20 to 30% too narrow, by our tests."], "caution": "Some of these results are doubtful; see the notes after them.", "values": {"infrared_active_lines": 35, "strongest_line_cm-1": 652, "its_intensity_km_per_mol": 1813, "total_intensity_km_per_mol": 7674, "highest_polar_longitudinal_frequency_cm-1": 926, "lines": [{"frequency_cm-1": 102, "symmetry": "A2", "relative_intensity": null, "raman_active": true, "kinetic_energy": "W 57%, Ca 22%, N 16%"}, {"frequency_cm-1": 120, "symmetry": "A1 (∥ c)", "relative_intensity": 0, "raman_active": true, "kinetic_energy": "W 74%"}, {"frequency_cm-1": 130, "symmetry": "B2 (∥ b)", "relative_intensity": 0, "raman_active": true, "kinetic_energy": "W 81%"}, {"frequency_cm-1": 140, "symmetry": "A2", "relative_intensity": null, "raman_active": true, "kinetic_energy": "Ca 69%, W 16%, N 15%"}, {"frequency_cm-1": 170, "symmetry": "B1 (∥ a)", "relative_intensity": 0, "raman_active": true, "kinetic_energy": "Ca 84%"}, {"frequency_cm-1": 178, "symmetry": "A2", "relative_intensity": null, "raman_active": true, "kinetic_energy": "Ca 86%"}, {"frequency_cm-1": 181, "symmetry": "A1 (∥ c)", "relative_intensity": 0, "raman_active": true, "kinetic_energy": "Ca 45%, Mg 27%, N 22%"}, {"frequency_cm-1": 204, "symmetry": "B2 (∥ b)", "relative_intensity": 1, "raman_active": true, "kinetic_energy": "Ca 72%, Mg 19%"}, {"frequency_cm-1": 205, "symmetry": "B1 (∥ a)", "relative_intensity": 5, "raman_active": true, "kinetic_energy": "Ca 71%, W 21%"}, {"frequency_cm-1": 206, "symmetry": "A1 (∥ c)", "relative_intensity": 16, "raman_active": true, "kinetic_energy": "Ca 68%, W 22%"}, {"frequency_cm-1": 209, "symmetry": "A2", "relative_intensity": null, "raman_active": true, "kinetic_energy": "Ca 48%, Mg 36%"}, {"frequency_cm-1": 218, "symmetry": "B1 (∥ a)", "relative_intensity": 0, "raman_active": true, "kinetic_energy": "Ca 81%"}, {"frequency_cm-1": 243, "symmetry": "B2 (∥ b)", "relative_intensity": 5, "raman_active": true, "kinetic_energy": "Ca 58%, W 18%, N 17%"}, {"frequency_cm-1": 261, "symmetry": "B2 (∥ b)", "relative_intensity": 6, "raman_active": true, "kinetic_energy": "Ca 39%, Mg 23%, N 21%"}, {"frequency_cm-1": 263, "symmetry": "B1 (∥ a)", "relative_intensity": 18, "raman_active": true, "kinetic_energy": "Mg 83%"}, {"frequency_cm-1": 270, "symmetry": "A2", "relative_intensity": null, "raman_active": true, "kinetic_energy": "Ca 46%, Mg 41%"}, {"frequency_cm-1": 278, "symmetry": "A1 (∥ c)", "relative_intensity": 0, "raman_active": true, "kinetic_energy": "Ca 64%, Mg 18%"}, {"frequency_cm-1": 300, "symmetry": "B2 (∥ b)", "relative_intensity": 0, "raman_active": true, "kinetic_energy": "Ca 52%, Mg 35%"}, {"frequency_cm-1": 308, "symmetry": "A1 (∥ c)", "relative_intensity": 0, "raman_active": true, "kinetic_energy": "Mg 58%, Ca 32%"}, {"frequency_cm-1": 324, "symmetry": "A2", "relative_intensity": null, "raman_active": true, "kinetic_energy": "N 83%"}, {"frequency_cm-1": 334, "symmetry": "A1 (∥ c)", "relative_intensity": 5, "raman_active": true, "kinetic_energy": "Mg 46%, Ca 43%"}, {"frequency_cm-1": 335, "symmetry": "B2 (∥ b)", "relative_intensity": 1, "raman_active": true, "kinetic_energy": "Mg 59%, Ca 28%"}, {"frequency_cm-1": 345, "symmetry": "B1 (∥ a)", "relative_intensity": 0, "raman_active": true, "kinetic_energy": "N 91%"}, {"frequency_cm-1": 369, "symmetry": "A1 (∥ c)", "relative_intensity": 15, "raman_active": true, "kinetic_energy": "N 81%"}, {"frequency_cm-1": 371, "symmetry": "A2", "relative_intensity": null, "raman_active": true, "kinetic_energy": "N 87%"}, {"frequency_cm-1": 382, "symmetry": "B1 (∥ a)", "relative_intensity": 0, "raman_active": true, "kinetic_energy": "N 89%"}, {"frequency_cm-1": 388, "symmetry": "B2 (∥ b)", "relative_intensity": 0, "raman_active": true, "kinetic_energy": "N 58%, Mg 29%"}, {"frequency_cm-1": 424, "symmetry": "A1 (∥ c)", "relative_intensity": 9, "raman_active": true, "kinetic_energy": "N 82%"}, {"frequency_cm-1": 452, "symmetry": "B2 (∥ b)", "relative_intensity": 28, "raman_active": true, "kinetic_energy": "N 90%"}, {"frequency_cm-1": 461, "symmetry": "B2 (∥ b)", "relative_intensity": 4, "raman_active": true, "kinetic_energy": "N 85%"}, {"frequency_cm-1": 464, "symmetry": "A2", "relative_intensity": null, "raman_active": true, "kinetic_energy": "N 89%"}, {"frequency_cm-1": 468, "symmetry": "B1 (∥ a)", "relative_intensity": 19, "raman_active": true, "kinetic_energy": "N 88%"}, {"frequency_cm-1": 476, "symmetry": "A1 (∥ c)", "relative_intensity": 13, "raman_active": true, "kinetic_energy": "N 92%"}, {"frequency_cm-1": 500, "symmetry": "B1 (∥ a)", "relative_intensity": 9, "raman_active": true, "kinetic_energy": "N 93%"}, {"frequency_cm-1": 511, "symmetry": "A2", "relative_intensity": null, "raman_active": true, "kinetic_energy": "N 94%"}, {"frequency_cm-1": 537, "symmetry": "A1 (∥ c)", "relative_intensity": 0, "raman_active": true, "kinetic_energy": "N 83%"}, {"frequency_cm-1": 546, "symmetry": "B2 (∥ b)", "relative_intensity": 4, "raman_active": true, "kinetic_energy": "N 86%"}, {"frequency_cm-1": 652, "symmetry": "B1 (∥ a)", "relative_intensity": 100, "raman_active": true, "kinetic_energy": "N 90%", "motion": "stretches W–N"}, {"frequency_cm-1": 702, "symmetry": "A2", "relative_intensity": null, "raman_active": true, "kinetic_energy": "N 90%", "motion": "stretches W–N"}, {"frequency_cm-1": 709, "symmetry": "A1 (∥ c)", "relative_intensity": 3, "raman_active": true, "kinetic_energy": "N 91%", "motion": "stretches W–N"}, {"frequency_cm-1": 752, "symmetry": "B2 (∥ b)", "relative_intensity": 55, "raman_active": true, "kinetic_energy": "N 92%", "motion": "stretches W–N"}, {"frequency_cm-1": 761, "symmetry": "A1 (∥ c)", "relative_intensity": 77, "raman_active": true, "kinetic_energy": "N 93%", "motion": "stretches W–N"}, {"frequency_cm-1": 784, "symmetry": "B2 (∥ b)", "relative_intensity": 20, "raman_active": true, "kinetic_energy": "N 93%", "motion": "stretches W–N"}, {"frequency_cm-1": 905, "symmetry": "A1 (∥ c)", "relative_intensity": 2, "raman_active": true, "kinetic_energy": "N 99%", "motion": "stretches W–N"}, {"frequency_cm-1": 913, "symmetry": "B2 (∥ b)", "relative_intensity": 6, "raman_active": true, "kinetic_energy": "N 98%", "motion": "stretches W–N"}]}, "structure": {"cell": {"a": 7.071, "b": 6.418, "c": 5.427}, "sites": [["Ca", "4b", 0.2471, 0.1762, 0], ["Mg", "2a", 0, 0.3476, 0.4828], ["W", "2a", 0, 0.6616, 0.9754], ["N", "2a", 0, 0.3936, 0.104], ["N", "2a", 0, 0.6379, 0.6376], ["N", "4b", 0.2273, 0.8069, 0.0517]], "relaxed_in": "r²SCAN", "starting_structure": "a calculated one from the Alexandria database"}, "ground_state": {"method": "r²SCAN", "program": "dft", "energy_above_hull_meV_per_atom": 35, "magnetic_order": "none"}, "notes_on_the_results": {"notes": ["The Born charges, as means over directions and each element's atoms, are 2.29 for Ca, 2.12 for Mg, 3.09 for W and −2.45 for N. A line's dipole needn't follow from the mean Born charges, since their principal values run from 1.52 to 2.62 for Mg and from −4.16 to −1.20 for N.", "The stiffness against its softest strain is too small, or too uncertain, to tell whether the structure is mechanically stable."]}, "run_times": {"this_property": ["r²SCAN DFPT Γ-point phonons, permittivity and Born charges with their ground state (16 atoms, 48 k-points, further k-points of its own for the field's response): 67 s on 16 vCPUs (Intel Xeon)."]}}